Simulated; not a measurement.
{"formula": "TiMnRhSi", "space_group": "F-43m", "property": "elastic stiffness", "method": {"name": "r²SCAN, from the stresses under strains of about 1% with the atoms relaxed, at 0 K", "program": "dft", "known_error": "In our tests of r²SCAN on semiconductors and insulators without moments, the bulk modulus was typically 6% from the measured one (167 crystals), and the shear modulus 4%, mostly too high (57)."}, "notes": ["The constants are the independent ones, in Voigt's notation.", "The first three moduli are a polycrystal's, as Hill's means of Reuss's and Voigt's bounds, and they give the sound speeds and the Debye temperature. The hydrostatic bulk modulus is a single crystal's, in the limit of zero pressure. The minimum conductivity is Cahill's estimate of what vibrations alone would carry in the same solid fully disordered, at high temperature, and isn't the crystal's.", "An elastically stable crystal can still have unstable vibrations.", "The remaining notes are on the crystal's structure and ground state.", "In an intermetallic compound, boride, carbide or silicide of a transition metal, the gap in r²SCAN can be too wide as well as too narrow."], "values": {"bulk_modulus_GPa": 240, "shear_modulus_GPa": 133, "young_modulus_GPa": 337, "poisson_ratio": 0.27, "elastically_stable": true, "elastic_constants_GPa": {"C11": 434, "C12": 143, "C44": 126}, "density_g_per_cm3": 7.73, "hydrostatic_bulk_modulus_GPa": 240, "bulk_modulus_bounds_GPa": [240, 240], "shear_modulus_bounds_GPa": [133, 134], "universal_anisotropy_index": 0.02, "bulk_over_shear_modulus": 1.8, "young_moduli_along_x_y_z_GPa": [363, 363, 363], "linear_compressibilities_along_x_y_z_per_TPa": [1.39, 1.39, 1.39], "longitudinal_sound_speed_km_per_s": 7.35, "transverse_sound_speed_km_per_s": 4.15, "mean_sound_speed_km_per_s": 4.62, "debye_temperature_K": 592, "minimum_lattice_thermal_conductivity_W_per_m_K": 1.6}, "structure": {"cell": {"a": 5.856}, "sites": [["Ti", "4a", 0, 0, 0], ["Mn", "4c", 0.25, 0.25, 0.25], ["Rh", "4d", 0.75, 0.75, 0.75], ["Si", "4b", 0.5, 0.5, 0.5]], "relaxed_in": "r²SCAN", "starting_structure": "a calculated one from the Open Quantum Materials Database"}, "ground_state": {"method": "r²SCAN", "program": "dft", "energy_above_hull_meV_per_atom": 65, "magnetic_order": "none"}, "run_times": {"this_property": ["r²SCAN relaxation in a fixed cell for the elastic constants, 2 runs (4 atoms, 1,024 k-points, 4 steps): 17 to 18 s each on 4 vCPUs (AMD EPYC)."]}}